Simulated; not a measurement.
{"material": "amorphous SiO₂/largely crystalline HfO₂ with an oxide layer of 50% Nb and 50% Y", "family": "dipole layers between amorphous silica and largely crystalline hafnia", "design": {"dopant": "Nb", "codopant": "Y", "share": 50}, "added_cations_1e14_per_cm2": {"Nb": 3.63, "Y": 3.63}, "method": "Learned potentials made this structure. NEP89 quenched the two films, and PET-MAD relaxed them, and then, with every mass set to 25 u, melted the middle of the stack at 5000 K, held it at 3200 K for 4.5 ps, cooled it to 1400 K in 9 ps and then to 100 K, and relaxed it. r²SCAN in our DFT code at 500 eV (PAW, Γ point, dipole correction) then relaxed it for up to 12 steps, towards 0.12 eV/Å. Atoms tagged 0 stayed where the potentials put them, and those tagged 2 moved as one body. The undoped stacks' and crystalline oxides' values were calculated beforehand in our DFT code, with the same PAW files. A threshold shift is the vacuum step of a blank, which is the same stack with a layer of HfO₂, less this stack's.", "check_against_measurements": {"summary": "This method missed its check against measured shifts twice. At first, against the stack with no layer, only three of La, Al, Y, Mg and Sc had the right sign, where four were asked. The blank was brought in after that, and Ti, Ta, Sr and three lanthanides were tried, the last with Y standing in for them in the melt. Differences between layers were then 0.32 V off (root mean square), where 0.25 was allowed and predicting no change gives 0.44. Against the blank, ten of the 11 shifts were too negative, and two of the three measured as positive weren't reproduced. The most negative shift was about twice the largest reported for it, and for the four new elements with negative measured shifts, differences were no better than predicting none. So the check supports a large change's direction, and not its size. Most measured doses are unknown, and two values are inferred from abstracts. The other elements, and the gap, thickness and energy, are unchecked.", "properties": {"threshold shift": {"bar": "missed, with differences between layers 0.32 V off, where 0.25 was allowed and predicting no change gives 0.44, and two of three measured positive shifts not reproduced", "least_change_taken_as_resolved": "0.75 V"}}}, "limits": "There is no silicon channel, gate metal or fixed charge, and the layer was put at the interface by hand. The potentials have no explicit long-range electrostatics. PET-MAD's energies favour large dipoles more than r²SCAN's do, so it probably exaggerates differences between layers. The slab's free faces can set its gap. The melt's height is fixed by an assumed volume for each oxide, which the added thickness mostly repeats.", "zero_of_the_shifts": "The blank only adds HfO₂ to HfO₂, which should shift nothing, yet its vacuum step lies 0.26 ± 0.05 V from that of the stack with no layer, for an unknown cause. So the zero of these shifts is unsure by about that much, and those from the blank were mostly more negative than the measured ones. This layer's mean shift is negative from the blank and positive from the stack with no layer, so the calculation doesn't show which way it moves a threshold.", "cells": 126, "threshold_shift_V": {"mean": -0.158, "standard_error": 0.061}, "added_thickness_angstrom": {"mean": 2.933, "standard_error": 0.022}, "slab_gap_r2SCAN_plus_HSE06_opening_eV": {"mean": 4.392, "standard_error": 0.064}, "energy_per_cation_from_crystalline_oxide_eV": {"mean": -0.154, "standard_error": 0.026}, "single_cells_shifts_V": [-0.18, 0.4, -2.22, -0.02, -0.37, 1.26, 0.04, -1.92, 0.37, -1.61, -0.05, -0.23, -0.1, -1.03, 0.76, -0.53, -0.25, -0.89, 0.2, -1.07, -0.39, -0.15, -0.19, 0.32, -0.37, 0.96, -0.8, -0.78, -0.52, 0.6, 1.12, -0.55, -0.66, 0.33, 0.67, 0.03, -0.36, -1.07, -0.34, -0.98, -0.83, -0.04, -0.93, -1.27, 0.76, 0.33, -0.17, 1.72, 0.32, 0.3, -0.57, -0.32, -0.06, -0.41, 1.11, 0.52, 0.82, -0.33, -0.9, -0.3, -0.27, 0.21, -0.59, -0.68, 0.19, -1.1, 0.07, 0.89, -0.24, 0.18, 0.37, 0.05, -0.22, -0.48, -1.06, -0.76, -0.73, -0.39, -0.88, -0.26, -0.39, -0.82, 0.08, -0.25, -0.22, 0.48, -1.55, 0.67, 0.85, -0.21, 0.13, 1.29, -0.47, 1.26, -0.63, 0.02, -0.16, -0.87, -1.55, 0.2, 0.33, -0.33, 0.07, -0.29, -1.01, 0.53, -0.46, 0.23, -0.5, -0.89, 0.41, -0.25, 0.0, 0.29, 0.16, -0.69, 0.88, 0.42, 0.21, 0.05, 0.55, -0.21, -0.85, 0.58, -0.33, -0.13], "report": "Means over 126 cells, each ± its standard error. Learned potentials melted, quenched and relaxed them, and r²SCAN relaxed their middles further.\nLeft out: 2 because the gap was under 0.2 eV.\nThreshold shift from the blank: −0.16 ± 0.06 V. Single cells scatter by 0.68 V, with quartiles of −0.56, −0.21 and +0.30 V.\nThat is a dipole of −0.06 ± 0.02 D for each added cation, counted positive where the hafnia's side is positive.\nFrom the stack with no layer, the shift would be +0.10 ± 0.06 V. The check against measurements didn't settle which zero is better. The two zeros give opposite signs here.\nFormal ionic charges on the same atoms, with no electronic screening, would give −0.31 ± 0.30 V from the blank.\nIn 4 of the cells, HSE06 at fixed atoms moves the shift by −0.03 ± 0.02 V. That isn't included.\nNo measured shift was compared for Nb.\nMeasured with Y alone, in other stacks: −0.14 V for 0.1 nm of its oxide, and −0.22 V for 0.7 nm (Zheng et al., IEEE Transactions on Electron Devices, 2022).\nNb: effective coordination number 4.6, with Nb–O bonds of 1.91 Å. Of its oxygens, 24% also bind Si and 52% Hf. Its depths have a standard deviation of 1.7 Å.\nY: effective coordination number 5.3, with Y–O bonds of 2.26 Å. Of its oxygens, 36% also bind Si and 50% Hf. Its depths have a standard deviation of 2.0 Å.\nAgainst the stack with no layer, Si–O–Si bridges change by −1.3 ± 0.2 a cell, and oxygens on just one Si by +2.6 ± 0.4. Against the blank, whose HfO₂ itself opens about two bridges, they change by +0.8 ± 0.2 and −1.5 ± 0.4.\nThickness added to the stack with no layer: +2.93 ± 0.02 Å. The melt was held 2.96 Å taller, by an assumed 40.8 Å³ for each added cation with its oxygen, so this thickness mostly repeats an input.\nGap of the whole slab: 4.39 ± 0.06 eV, against 5.09 in the blank. It is r²SCAN's mean of 3.32 eV, plus the 1.08 eV that HSE06 adds in 4 of the cells.\nIn r²SCAN the highest filled state lies 95% on O, with 25% in the two unmelted outer layers. In r²SCAN the lowest empty state lies 60% on Nb, 33% on O, with 3% in the two unmelted outer layers. A state's shares are as our DFT code divides it among the atoms, and another division would give other shares.\nEnergy to take in a cation from Nb₂O₅ (space group 15, relaxed in r²SCAN in VASP) and Y₂O₃ (space group 206, relaxed in r²SCAN in VASP): −0.15 ± 0.03 eV. It includes what the fast quench leaves in the glass.\nr²SCAN's root mean square force on the melted atoms was 0.16 eV/Å before it relaxed them. The largest force left in a cell has a median of 0.10 eV/Å, and is at most 1.83.", "run_times": ["melt and quench of 2 cells with the learned potential PET-MAD, 64 runs (168 atoms): 2,430 to 6,181 s each on 4 vCPUs (AMD EPYC, Intel Xeon).", "r²SCAN relaxation in our DFT code, 128 runs (168 atoms): 105 to 1,023 s each on 16 vCPUs (AMD EPYC, Intel Xeon).", "HSE06 single point in our DFT code, 4 runs (168 atoms): 433 to 1,474 s each on 16 vCPUs (AMD EPYC, Intel Xeon)."]}